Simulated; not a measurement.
{"formula": "Zr3PdPt2Zn3", "space_group": "P-62m", "property": "optical response and colour of a metal", "method": {"name": "r²SCAN", "program": "dft", "known_error": "In our tests on 21 metals, its reflectance near 633 nm missed the measured one by 4 percentage points in the median, but by 19 to 28 in copper, TiN and AuAl₂, and in an earlier test by 38 in VN."}, "notes": ["The spectrum is that of independent particles, without local fields or spin–orbit coupling. The free electrons' damping isn't calculated, but taken as 0.1 eV. The transitions between bands are smeared by 0.1 eV, and their lifetimes, which would smooth peaks and dips, are left out.", "A reflectance is a flat surface's at normal incidence, and the colour is that of its mirror reflection in daylight. They and ε are means over polarisations. The film is free-standing and has that mean ε, and the sunlight is AM1.5G. The sphere is far smaller than the wavelength, and a value for a range is a mean over photon energy.", "The lowest plasmon is taken as the first energy at which ε₁ rises through zero with an ε₂ under 2, or under 5 if that zero is sharp. The strongest peak of energy loss can lie far higher. Over 8 eV ε₁ often grazes zero, so the plasmon can be many eV wide, and another zero could have counted. Its energy hasn't been tested against measurement."], "structure": {"cell": {"a": 7.186, "c": 3.488}, "sites": [["Zr", "3f", 0.4021, 0, 0], ["Pd", "1a", 0, 0, 0], ["Pt", "2d", "1/3", "2/3", 0.5], ["Zn", "3g", 0.7359, 0, 0.5]], "relaxed_in": "r²SCAN", "starting_structure": "a calculated one from the Open Quantum Materials Database"}, "values": {"unscreened_plasma_energy_of_free_electrons_eV": 3.8, "least_unscreened_plasma_energy_over_polarisations_eV": 3.06, "polarisation_of_plasmon_and_onset": "along c", "lowest_plasmon_eV": 13.91, "interband_onset_eV": null, "reflectance_percent": {"450 nm": 53, "550 nm": 57, "633 nm": 56, "650 nm": 56}, "permittivity_at_633_nm": {"ε1": 2.8, "ε2": 26}, "interband_ε2": {"0.5 eV": 106, "0.75 eV": 44, "1 eV": 21, "1.25 eV": 19, "1.5 eV": 18, "2 eV": 25, "3 eV": 12, "5 eV": 10}, "colour_CIELAB": {"L*": 80, "a*": -1, "b*": 4, "C*": 4}, "sunlight_absorbed_by_an_opaque_piece_percent": 42, "daylight_through_a_10_nm_film_percent": 19, "width_of_hyperbolic_range_eV": 0.0, "absorption_of_a_small_sphere_in_water_um2_per_um3": {"400 to 700 nm": 15, "700 to 1350 nm": 5.8}, "mean_interband_ε2_from_800_to_2500_nm": 36}, "ground_state": {"method": "r²SCAN", "program": "dft", "energy_above_hull_meV_per_atom": 0, "magnetic_order": "none"}, "notes_on_the_results": {"notes": ["The free electrons' plasma energy is 3.80 eV (3.1 across c and 5.0 along c). The plasmon is given for light polarised along c, where the crystal conducts best. That polarisation's ε₁ first rises through zero at 1.53 eV, but with an ε₂ of 17 that is too damped to count as a plasmon. The lowest zero that is sharp, or has little loss, is the plasmon at 13.91 eV.", "Up to 8 eV, the mean ε₂ of the transitions between bands has a local peak of 26 at 1.9 eV. For light polarised along c, the ε₂ of the transitions between bands is already over 1 at 0.3 eV, the lowest energy that is looked at, so no onset is given. A clear window, in which it stays under 1 just above the plasmon, is looked for only where the plasmon lies under 5 eV.", "At 633 nm, by axis, ε is 4.5 + 28i across c and −0.65 + 22i along c.", "The absorption of a small sphere of it in water has no strong, clear peak between 0.5 and 5 eV, but rises to 49 μm² per μm³ by 5 eV. The sphere's plasmon needs ε₁ near −3.5 and a small ε₂.", "From 2.77 eV to 3.53 eV, ε₁ is negative for one polarisation and positive for another, and that is the widest of several such stretches. But to count as hyperbolic it has to be larger in size than ε₂ in both, and no such range is 0.05 eV wide. Within that stretch it comes nearest at 3.00 eV, where ε is −3.3 + 13i across c and 3.1 + 12i along c."]}, "run_times": {"this_property": ["r²SCAN single point with independent-particle optics (9 atoms, 468 k-points, 143 bands, k·p interpolation between the k-points): 85 s on 4 vCPUs (AMD EPYC)."]}}